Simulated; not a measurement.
{"formula": "La5Ga2Sn", "space_group": "I4/mcm", "property": "Bader charges", "method": {"name": "r²SCAN, with Bader's analysis of the density", "program": "our DFT code", "known_error": "In our tests on over 100 crystals, our DFT code's and VASP's mean charges of an element differed by 0.01 e in the median, and by about 0.3 e at most, in perchlorates, where our DFT code's match a calculation with all the electrons."}, "notes": ["Sites are numbered by element in the order of the structure's list, and are given only where an element's atoms differ by 0.05 e or more.", "A Bader charge is not an oxidation state: in a salt it's usually smaller, and in an alloy it also counts how the atoms share the space.", "Our own script averages the atoms' charges, and gives any maximum of the density on a bond between two like atoms of a non-metal or metalloid to those atoms.", "The values leave out spin–orbit coupling.", "The remaining notes are on the crystal's structure and ground state.", "r²SCAN can give a metal moments that are too large, or that the real one lacks, and can choose the wrong order."], "caution": "Some of these results are doubtful; see the notes after them.", "values": {"mean_charges_e": null}, "structure": {"cell": {"a": 8.451, "c": 14.017}, "sites": [["La", "4c", 0, 0, 0], ["La", "16l", 0.1694, 0.6694, 0.1453], ["Ga", "8h", 0.3776, 0.8776, 0], ["Sn", "4a", 0, 0, 0.25]], "relaxed_in": "r²SCAN", "starting_structure": "a calculated one from the Alexandria database"}, "ground_state": {"method": "r²SCAN", "program": "our DFT code", "energy_above_hull_meV_per_atom": 0, "magnetic_order": "ferromagnetic"}, "notes_on_the_results": {"notes": ["A run for this analysis departs from the ground state's: a moment differs by 0.37 μB. So one of the two isn't converged, or they are in different states. For that reason its figures, which follow, don't count as the crystal's values.", "Bader charges, in e, as each element's mean: La +1.06, Ga −1.65 and Sn −2.00.", "Where an element's atoms differ, their charges by site are: La1 +1.18 and La2 +1.03.", "The atoms' regions have mean volumes, in Å³, of: La 28.4, Ga 32.5 and Sn 43.1."]}, "run_times": {"this_property": ["Our DFT code, r²SCAN single point with Bader charges, 2 runs (16 atoms, 200 k-points, spin-polarised): 53 to 67 s each on 16 vCPUs (AMD EPYC)."]}}